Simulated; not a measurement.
{"formula": "CsEu(CO3)2", "space_group": "C2/c", "property": "magnetic ground state among collinear orders", "method": {"name": "r²SCAN", "program": "dft", "known_error": "On compounds whose moments are Eu's in our tests, it told rightly whether a magnet has a net moment or is an antiferromagnet in 40 of 65, gave a net moment to 25 of the 51 antiferromagnets, and gave moments to all 6 that have no magnetic order. Its competing phases and elements may have used any of our builds. Put on one zero, their energies agreed within 0.13 meV per atom in nine of ten, but about one magnetic run in fifty ended in another state."}, "notes": ["The moments are spins alone, and a site's is that within a sphere whose radius is about 0.4 of its atom's shortest bond.", "A label such as O3 counts that element's sites, in the structure's order.", "r²SCAN puts Eu's filled 4f levels too high, which narrows the gap of a compound of divalent Eu or closes it, and its volume can be 5% too small. It also binds trivalent Eu too weakly, by about 0.6 eV for each Eu atom beyond its usual error, in our test against measurement.", "Beside the open 4f shell of trivalent Ce, Eu or Yb, the gap in r²SCAN usually opens at the 4f levels, and was 4 to 8 times too narrow in our tests on five oxides."], "caution": "Some of these results are doubtful; see the notes after them.", "structure": {"cell": {"a": 9.147, "b": 9.419, "c": 7.469, "beta": 111.31}, "sites": [["Cs", "4e", 0, 0.098, 0.25], ["Eu", "4e", 0, 0.5978, 0.25], ["C", "8f", 0.2186, 0.3735, 0.2392], ["O", "8f", 0.085, 0.3778, 0.0969], ["O", "8f", 0.177, 0.2187, 0.7492], ["O", "8f", 0.2406, 0.4676, 0.3713]], "relaxed_in": "r²SCAN", "starting_structure": "a guess, made by putting other elements into another crystal's structure, and relaxing or resizing it with learned potentials"}, "values": {"magnetic_order": "ferromagnetic", "kind_of_order_is_decided_in_this_method": false, "net_moment_μB_per_formula_unit": 6.0, "magnetisation_T": 0.47, "site_moments_μB": {"Eu": 6.05, "O3": -0.03}, "list_of_orders": [{"order": "parallel spins", "energy_meV_per_magnetic_atom": 0}, {"order": "spins opposed in half of the Eu–Eu pairs at 4.16 Å and half at 5.54 Å", "energy_meV_per_magnetic_atom": 0.9}, {"order": "spins opposed in none of the Eu–Eu pairs at 4.16 Å and half at 5.54 Å", "energy_meV_per_magnetic_atom": 1.5}, {"order": "spins opposed in all of the Eu–Eu pairs at 4.16 Å and all at 5.54 Å", "energy_meV_per_magnetic_atom": 1.7}]}, "ground_state": {"method": "r²SCAN", "program": "dft", "energy_above_hull_meV_per_atom": 0}, "notes_on_the_results": {"notes": ["By their coarse meshes of k-points, the list's energies can be several meV off.", "Its Eu has a moment of about 6 μB, which marks it as trivalent, or nearly so. The real trivalent ion has no moment in its ground state, since its orbital moment, which is left out here, cancels its spin. r²SCAN also puts its one empty majority-spin 4f level at or just above the Fermi level, which closes any real gap or makes it far too narrow.", "The magnetic order is undecided, since the lowest states are too close to rank with confidence. One of them has opposed spins and no net moment, and the values are for another.", "This is the lowest state found from ten collinear starts. The list's distances and energies, per Eu, are from rougher runs with fewer k-points, on the structure relaxed from parallel spins. With the full k-points, and relaxed only where that promised a gain, the best other state lies 0.9 meV per Eu higher. The gap depends on the order: in r²SCAN and on the same k-points, another state, with opposed spins and no net moment, has a gap that is 0.07 eV wider. In the rougher runs, an opposed order at +3.8 meV per Eu has a gap in r²SCAN that is 0.27 eV wider than parallel spins'. The list leaves out further states, from +2.1 up."]}}